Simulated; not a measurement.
{"material": "amorphous Ge₃₈Se₅₄S₈", "nominal_atomic_percent": {"Ge": 38.0, "S": 8.0, "Se": 54.0}, "how_its_cells_were_made": "A learned potential (a NEP) cooled 6 melts of about 100 atoms (starting temperature 1200 K) at 0.7 K/ps, under 0.3 GPa, and another, PET-MAD, annealed them. VASP, in r²SCAN+rVV10 without spin, then relaxed each glass's atoms and volume at 0 K. The melts were cooled under a load, which was chosen to bring six trial glasses near their measured densities. So fast a quench leaves more disorder than a real glass has, and the composition may really crystallise or unmix.", "cell": "Number 2 of 6. One cell's values scatter about the glass's.", "atoms_in_the_cell": {"Ge": 38, "S": 8, "Se": 54}, "structure": {"method": "A learned potential's quench, last relaxed in r²SCAN+rVV10 by our DFT code.", "cubic_cell_side_angstrom": 14.122, "positions_angstrom": {"Ge": [[2.75, 10.01, 2.65], [4.34, 1.65, 4.13], [11.28, 7.66, 8.73], [5.69, 4.12, 7.67], [5.85, 8.67, 4.24], [0.24, 9.98, 5.06], [6.55, 10.29, 11.19], [4.36, 13.73, 11.04], [6.71, 1.68, 5.69], [11.07, 9.06, 11.84], [14.08, 2.89, 13.34], [7.77, 7.66, 7.15], [8.82, 4.02, 0.73], [1.36, 4.03, 4.86], [7.86, 13.23, 3.9], [7.81, 12.51, 7.18], [3.47, 1.81, 13.01], [1.67, 10.53, 8.45], [11.67, 5.34, 6.03], [0.89, 8.2, 0.2], [4.93, 8.86, 0.14], [4.56, 1.87, 1.08], [2.99, 8.38, 11.04], [12.46, 10.6, 1.12], [12.28, 4.11, 1.25], [2.66, 13.26, 9.32], [9.65, 12.36, 1.06], [7.28, 6.85, 12.89], [11.84, 1.5, 10.63], [10.36, 1.47, 6.0], [2.5, 7.67, 3.28], [5.71, 6.41, 9.68], [10.6, 12.29, 11.57], [10.74, 4.15, 9.34], [7.81, 6.48, 2.1], [11.39, 12.32, 4.34], [2.42, 2.14, 7.32], [13.03, 5.75, 3.07]], "S": [[12.4, 9.13, 9.93], [12.83, 4.71, 13.2], [10.12, 10.22, 1.15], [6.68, 4.18, 5.76], [1.33, 0.87, 8.8], [8.03, 4.4, 2.8], [4.4, 5.94, 7.95], [7.53, 12.66, 1.77]], "Se": [[11.39, 13.48, 9.68], [9.89, 8.87, 7.21], [9.34, 13.54, 13.13], [12.18, 13.76, 5.92], [11.0, 6.63, 4.2], [6.01, 12.97, 5.35], [3.39, 11.89, 7.52], [0.87, 7.92, 11.98], [10.52, 2.48, 0.8], [13.02, 6.44, 7.64], [6.23, 9.55, 6.36], [1.92, 1.5, 5.06], [2.13, 6.47, 1.28], [4.18, 3.61, 2.58], [5.14, 10.26, 2.5], [8.09, 8.18, 3.67], [9.18, 11.56, 4.96], [1.63, 4.3, 7.33], [10.36, 6.23, 10.42], [11.38, 13.49, 2.25], [13.17, 0.87, 12.46], [8.5, 0.73, 7.59], [5.78, 6.53, 0.83], [8.81, 1.28, 3.94], [6.85, 1.46, 0.46], [7.15, 3.42, 13.28], [4.1, 10.39, 11.57], [0.86, 7.66, 5.01], [12.74, 8.08, 0.75], [4.77, 1.84, 7.77], [12.87, 3.1, 9.2], [4.4, 6.53, 11.67], [5.0, 1.89, 11.19], [9.27, 10.61, 10.51], [9.76, 2.65, 10.89], [1.91, 11.47, 4.27], [6.52, 12.7, 10.92], [7.14, 8.32, 9.61], [2.9, 13.6, 12.93], [9.76, 4.48, 7.16], [1.08, 11.79, 10.36], [1.97, 3.5, 12.31], [4.46, 6.75, 4.24], [3.99, 14.09, 2.34], [9.45, 6.41, 0.32], [7.03, 4.45, 9.64], [12.22, 10.06, 4.03], [7.26, 9.37, 13.4], [2.38, 8.27, 8.74], [1.83, 10.39, 0.52], [13.76, 10.56, 7.23], [0.0, 2.52, 1.55], [12.42, 11.11, 12.55], [12.92, 3.69, 4.76]]}}, "density": {"method": "The volume that VASP's r²SCAN+rVV10 gave after the learned potential's quench.", "known_error": "It was about 4% under the measured density in 32 chalcogenide glasses and films.", "g_per_cm3": 4.29}, "thermal_conductivity": {"method": "Calculated by the harmonic theory of Allen and Feldman, in r²SCAN+rVV10 without spin, by our plane-wave PAW DFT code. That relaxed the cell's atoms again at its volume, to 0.003 eV/Å, and found its force constants by perturbation theory, at 300 eV and Γ. They were interpolated to 4×4×4 wavevectors. The long-ranged forces of the Born charges are left out in this cell, where the filled and empty levels at that k-point, which may be a defect's, lie within 0.5 eV, and the levels there are smeared by 0.05 eV. A mode's diffusivity sums its couplings to the others by the heat flux, and we gave that sum's delta function a Gaussian's standard deviation of 0.44 meV, which is four spacings of the lower half of the modes. The modes have Bose–Einstein statistics, and the structure is frozen at every temperature. Anharmonicity, the long free paths of sound waves, any electrons' heat and a film's interfaces are left out.", "known_error": "It usually reads low, and it failed its check on changes. For about 35 chalcogenide glasses and films at room temperature, it gave a median of about 0.75 of the measured value, and 0.6 to 1.15 for eight in ten. Most bulk selenides read about 0.7, as did Ge₂Sb₂Te₅, the best-measured film, while one laboratory's films and two Te-rich glasses mostly read high. It followed the changes among bulk Ge–Ga–Se glasses, but among like tellurides it did worse than assuming none. Other temperatures are unchecked, and many such glasses soften or crystallise below 600 K.", "at_300_k_w_per_m_k": 0.167, "along_x_y_and_z_at_300_k_w_per_m_k": [0.167, 0.146, 0.188], "by_temperature_w_per_m_k": {"100 K": 0.149, "150 K": 0.159, "200 K": 0.163, "250 K": 0.166, "300 K": 0.167, "400 K": 0.168, "500 K": 0.169, "600 K": 0.169}}, "run_times": ["r²SCAN+rVV10 relaxation, perturbation theory and Allen–Feldman sums in our DFT code (100 atoms): 835 s on 16 vCPUs (AMD EPYC)."]}